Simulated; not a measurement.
{"formula": "CaPd3P", "space_group": "Aea2", "property": "surface energy and work function", "of": {"face": "(0 1 1)", "terminations": ["Pd, with 2 Pd at 0.33 Å, Pd at 0.64 Å and PdP at 1.57 Å beneath it as cut", "P, with CaPd at 0.37 Å beneath it as cut"]}, "method": {"name": "r²SCAN on a slab", "program": "dft", "known_error": "In our r²SCAN tests, work functions were 0.2 eV too low on average and up to 0.7 (37 faces of 16 crystals), and five elements' mean surface energies within 21% of measurement; compounds' are untested."}, "notes": ["The surface stress is rough: in our test on one face of a metal, it went from 0.8 to 1.9 N/m with the mesh and the thickness.", "The cut breaks 21.3 Ca–Pd (2.98 to 3.43 Å), 12.4 Pd–Pd (2.83 to 2.97 Å), 7.1 Pd–P (2.29 to 2.42 Å) and 3.6 Ca–P (3.04 to 3.21 Å) bonds per nm², for the two new faces together.", "The slab's two sides differ, so its energy and stress are their means, and any pair of numbers is in the order of the terminations.", "The slab is bare and stoichiometric. A learned potential (PET-OMat) chose its cut and starting positions, from which r²SCAN relaxed it, with its middle held. A reconstruction may have been missed, and no other thickness was tried."], "structure": {"cell": {"a": 8.895, "b": 9.136, "c": 8.773}, "sites": [["Ca", "4a", 0, 0, 0], ["Ca", "4a", 0, 0, 0.449], ["Pd", "8b", 0.0434, 0.219, 0.7096], ["Pd", "8b", 0.2161, 0.2524, 0.9809], ["Pd", "8b", 0.2221, 0.4497, 0.2298], ["P", "8b", 0.1946, 0.1865, 0.2399]], "relaxed_in": "r²SCAN", "starting_structure": "a calculated one from the Open Quantum Materials Database", "slab": {"atoms": 40, "thickness_A": 12.7, "surface_cell": {"a": 6.33, "b": 8.9, "gamma": 90.0}}}, "values": {"mean_surface_energy_J_per_m2": 1.3, "work_function_eV": [4.4, 3.7], "mean_tensile_surface_stress_averaged_over_directions_N_per_m": 0.9, "outer_atoms_move_out_from_slab_middle_A": [{"Pd": -0.15}, {"P": -0.03}]}, "ground_state": {"method": "r²SCAN", "program": "dft", "energy_above_hull_meV_per_atom": 0, "magnetic_order": "none"}, "notes_on_the_results": {"notes": ["Another cut of this face gives 1.28 J/m², as the mean of its two sides."]}, "run_times": {"this_property": ["The learned potential PET-OMat, first guess at the structure, which DFT may not use (20 atoms): 8 s on 4 vCPUs (AMD EPYC).", "The learned potential PET-OMat, screening and relaxations of candidate slabs, 3 runs (at most 112 atoms): from 1.7 min (1 face) to 3.4 min (12 faces) on 16 vCPUs, summing to 7.3 min.", "r²SCAN relaxation in a fixed cell, 6 runs (cell with vacuum): from 80 s (40 atoms, 30 k-points, 6 steps) to 5.3 min (80 atoms, 20 k-points, 6 steps) on 16 vCPUs, summing to 18 min.", "r²SCAN single point, 10 runs: from 29 s (20 atoms, 648 k-points) to 5.3 min (80 atoms, 42 k-points, cell with vacuum) on 16 vCPUs, summing to 23 min.", "Together these used 13 vCPU-hours.", "These runs were for 6 cuts of its faces together."]}}